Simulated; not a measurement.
{"formula": "Cs4TeSe", "space_group": "P4/mmm", "property": "effective masses", "method": {"name": "r²SCAN+rVV10 without spin–orbit coupling or phonons, as the bare bands' conductivity masses, averaged over each edge's carriers at 300 K", "program": "The DFT code and BoltzTraP2 26.3.1", "known_error": "In our tests against HSE06 with spin–orbit coupling, r²SCAN's mean masses were 8% off for the electrons of 12 semiconductors and 13% off for the holes of nine, which were mostly too light."}, "notes": ["A carrier's mass is the harmonic mean over directions.", "The distance to the next band is the least at one k-point, among the states within 0.1 eV of the edge.", "Spin–orbit coupling on its heavy atoms can change the masses markedly.", "The remaining notes are on the crystal's structure and ground state.", "The gap in r²SCAN+rVV10 is typically 20 to 30% too narrow, by our tests."], "caution": "Some of these results are doubtful; see the notes after them.", "values": {"electron_mass_mₑ": 0.35, "electron_masses_by_direction_mₑ": {"in the ab plane": 0.36, "along c": 0.34}, "electron_density_of_states_mass_mₑ": 0.34, "effective_density_of_conduction_states_at_300_K_per_cm3": 5.1e+18, "conduction_bottom_at": "Γ", "distance_to_the_next_conduction_band_eV": 0.49, "hole_mass_mₑ": 2.7, "hole_masses_by_direction_mₑ": {"in the ab plane": 2.3, "along c": 3.9}, "hole_density_of_states_mass_mₑ": 5.2, "effective_density_of_valence_states_at_300_K_per_cm3": 3e+20, "valence_top_at": "M", "distance_to_the_next_valence_band_eV": 0.0}, "structure": {"cell": {"a": 6.062, "c": 8.664}, "sites": [["Cs", "4i", 0, 0.5, 0.2635], ["Te", "1a", 0, 0, 0], ["Se", "1d", 0.5, 0.5, 0.5]], "relaxed_in": "r²SCAN+rVV10", "starting_structure": "a calculated one from the Open Quantum Materials Database"}, "ground_state": {"method": "r²SCAN+rVV10", "program": "dft", "energy_above_hull_meV_per_atom": 25, "magnetic_order": "none"}, "notes_on_the_results": {"notes": ["HSE06 puts the valence top at Γ, so the holes' masses may differ from these.", "With spin–orbit coupling the valence top is at Γ, so the holes' masses may differ from these."]}, "run_times": {"this_property": ["r²SCAN+rVV10 single point with band energies (6 atoms, 36 k-points, bands at 30 k-points): 6 s on 4 vCPUs (Intel Xeon).", "r²SCAN+rVV10 single point with band energies, 4 runs (6 atoms, 36 k-points): from 4 s (bands at 114 k-points) to 11 s (bands at 320 k-points) on 16 vCPUs, summing to 31 s.", "BoltzTraP2, band interpolation and Boltzmann transport (6 atoms, 7 bands, 314 irreducible k-points): 5 s on 4 vCPUs (Intel Xeon).", "Together these used 9.0 vCPU-minutes."]}}